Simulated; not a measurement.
{"formula": "HgCdTe2", "space_group": "Pbcn", "property": "large polarons", "method": {"name": "r²SCAN+rVV10, by Fröhlich's model and Feynman's solution of it, from the band masses, the Born charges and the vibrations at Γ, with the response to a field in r²SCAN", "program": "dft", "known_error": "In our tests on six simple semiconductors and halides, the electrons' coupling lay within 20% of the value that follows from measurements in five (listed by Devreese, arXiv:cond-mat/0004497) and was half of it in CuCl (whose measured phonon we took from memory), and holes, edges of d or f bands and compounds of Pb, Bi or Po weren't tested."}, "notes": ["Spin–orbit coupling is left out. Where an edge is made of the levels of Hg or Te, other than s levels, it can change that carrier's mass severalfold, and the other values change with the mass.", "Masses are in electron masses, at the polar phonons' energy from each band edge, and α is the Fröhlich coupling. The model leaves out short-range forces, which can trap a carrier whatever its α.", "The remaining notes are on the crystal's structure and ground state.", "Without spin–orbit coupling, a narrow gap in r²SCAN+rVV10 of a compound of Sb, Te, Hg or Tl can be too wide as well as too narrow.", "With spin–orbit coupling a gap in r²SCAN+rVV10 is usually too narrow, so it needn't be nearer the real one than the gap without."], "caution": "Some of these results are doubtful; see the notes after them.", "values": {"electron_frohlich_coupling": null, "electron_polaron_binding_meV": null, "electron_polaron_mass_m_e": null, "hole_frohlich_coupling": null, "hole_polaron_binding_meV": null, "hole_polaron_mass_m_e": null, "mean_longitudinal_polar_phonon_meV": null}, "structure": {"cell": {"a": 6.35, "b": 12.985, "c": 6.426}, "sites": [["Hg", "4c", 0, 0.0954, 0.25], ["Cd", "4c", 0, 0.7462, 0.25], ["Te", "8d", 0.2117, 0.3828, 0.0476]], "relaxed_in": "r²SCAN+rVV10", "starting_structure": "a calculated one from the Alexandria database"}, "ground_state": {"method": "r²SCAN+rVV10", "program": "dft", "energy_above_hull_meV_per_atom": 29, "magnetic_order": "none"}, "notes_on_the_results": {"notes": ["A polar vibration is so soft that the coupling depends on small errors in the forces. The lowest polar one lies at 27 cm⁻¹, and its kinetic energy is 67% Hg and 26% Te. Adding (2.5 meV)² to the square of each vibration's energy changes the coupling by more than our limit of 8%.", "ε∞ is 8.83 and ε₀ is 14.2, and 1/ε∞ − 1/ε₀, as a mean over directions, is 0.0432. The longitudinal polar modes that screen most lie between 4 and 19 meV. One mean stands for them only roughly. Of all this, only ε∞ counts as a value.", "Electrons, at Γ: the conductivity mass is 0.23, and α uses ⟨√m⟩² = 0.29. Summed over the polar modes, α is 0.92, and with a mean phonon of 11 meV the length √(ħ/2mω) is 35.3 Å. The polaron is bound by 9.9 meV, and its mass is 0.29. With the band's anisotropy, the coupling is taken to add to the polaron's mass as α = 1.13 would in a round band. By direction and band, the masses run from about 0.15 to 1.9 or more, so one mass stands for them only roughly. None of these numbers for the electrons counts as a value, since they rest on that soft vibration.", "Holes, at Γ: the conductivity mass is 1.0, and α uses ⟨√m⟩² = 1.4. Summed over the polar modes, α is 1.81, and with a mean phonon of 11 meV the length √(ħ/2mω) is 16.1 Å. The polaron is bound by 20.1 meV, and its mass is 1.7. With the band's anisotropy, the coupling is taken to add to the polaron's mass as α = 2.52 would in a round band. By direction and band, the masses run from about 0.44 to 3.4 or more, so one mass stands for them only roughly. At 0.33 Å⁻¹ from this edge the band is still within 0.03 eV of it, where even the heaviest fitted mass would put it 0.12 eV away. So the band is flatter along that way than the model takes it to be, or has another valley there, and these carriers' values are rough. None of these numbers for the holes counts as a value, since they rest on that soft vibration.", "The lowest vibration at Γ, at 15 cm⁻¹, is too near zero to tell whether the crystal would distort.", "With so narrow a calculated gap, ε∞ and a light band's mass can be far off, and the polarons' values with them.", "The remaining notes are on the crystal's structure and ground state.", "The crystal's relaxation began in space group P2_1/c with 16 atoms in the primitive cell, and ended within 0.03 Å of the higher symmetry of space group Pbcn.", "Another structure of this formula, one from the Materials Project in space group R3m, lies 25 meV per atom below the crystal.", "The ground state's band edges weren't searched for again with spin–orbit coupling, so its gap with that may be too wide."]}, "run_times": {"this_property": ["r²SCAN+rVV10 finite-difference Γ-point phonons with their ground state (16 atoms, 48 k-points): 12 min on 16 vCPUs (Intel Xeon).", "r²SCAN DFPT permittivity and Born charges with their ground state (16 atoms, 48 k-points, 196-point k-mesh for the density and further k-points of its own for the field's response): 6.0 min on 16 vCPUs (AMD EPYC).", "r²SCAN+rVV10 single point with band energies (16 atoms, 18 k-points, bands at 105 k-points): 23 s on 16 vCPUs (AMD EPYC).", "Together these used 4.8 vCPU-hours."]}}